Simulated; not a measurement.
{"formula": "LaPtCuGa5", "space_group": "Imm2", "property": "Bader charges", "method": {"name": "r²SCAN, with Bader's analysis of the density", "program": "our DFT code", "known_error": "In our tests on over 100 crystals, our DFT code's and VASP's mean charges of an element differed by 0.01 e in the median, and by about 0.3 e at most, in perchlorates, where our DFT code's match a calculation with all the electrons."}, "notes": ["Sites are numbered by element in the order of the structure's list, and are given only where an element's atoms differ by 0.05 e or more.", "A Bader charge is not an oxidation state: in a salt it's usually smaller, and in an alloy it also counts how the atoms share the space.", "Our own script averages the atoms' charges, and gives any maximum of the density on a bond between two like atoms of a non-metal or metalloid to those atoms.", "Electrons between the atoms, as in an electride, count as an atom's unless the density has a maximum there.", "The values leave out spin–orbit coupling."], "structure": {"cell": {"a": 4.123, "b": 7.082, "c": 9.894}, "sites": [["La", "2a", 0, 0, 0], ["Pt", "2b", 0, 0.5, 0.2323], ["Cu", "2b", 0, 0.5, 0.7501], ["Ga", "2b", 0, 0.5, 0.986], ["Ga", "4d", 0, 0.1887, 0.3508], ["Ga", "4d", 0, 0.1934, 0.6433]], "relaxed_in": "r²SCAN", "starting_structure": "a calculated one from the Open Quantum Materials Database"}, "values": {"mean_charges_e": {"La": 1.55, "Pt": -1.47, "Cu": -0.51, "Ga": 0.09}, "charges_of_unlike_sites_e": {"Ga1": 0.07, "Ga2": 0.05, "Ga3": 0.13}, "mean_basin_volumes_Å3": {"La": 22.6, "Pt": 23.6, "Cu": 15.5, "Ga": 16.6}}, "ground_state": {"method": "r²SCAN", "program": "our DFT code", "energy_above_hull_meV_per_atom": 65, "magnetic_order": "none"}, "run_times": {"this_property": ["Our DFT code, r²SCAN single point with Bader charges (8 atoms, 640 k-points): 53 s on 4 vCPUs (AMD EPYC)."]}}